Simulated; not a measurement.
{"step": "CH2CO* + O* → CHCO* + OH*", "face": "Co(0001)", "about": "Part of a network of reactions for the thermal atomic layer deposition of Co on itself. The slab was cut from the crystal at rev-vdW-DF2's lattice (a = 2.478, c = 4.003 Å), and is 6.0 Å thick, with its lowest 50% of atoms held. It's a magnet in rev-vdW-DF2, with up to 1.7 μB on an atom, and the learned potentials that proposed its structures take no spin. In rev-vdW-DF2's tests of this slab with Cl, CO and an adatom, a finer k-mesh than the energies' moved an energy of adsorption by up to 0.02 eV (1.2%), a wider cell (where the site was the same) by 0.01 eV (0.7%), and more held layers by 0.02 eV (0.9%), where the percentages are of those energies' mean size. r²SCAN+rVV10 makes the clean slab a stronger magnet than rev-vdW-DF2 does (1.80 μB an atom against 1.67), and can stand apart on it: counted from CH₄ and H₂, it puts a C atom 0.67 eV higher, against at most 0.13 on the pure metals without spin.", "method": "Plane-wave PAW DFT in our DFT code. rev-vdW-DF2 made the structures and vibrations, from starts that learned potentials proposed, and r²SCAN+rVV10, optB88-vdW and RPBE are single points on those structures. optB88-vdW is close kin to rev-vdW-DF2, so their agreement shows little, and RPBE has no dispersion, so it binds large fragments too weakly. A star marks what is adsorbed. Each fragment is alone in its cell on a clean face, where a film that grows is crowded and rough. Energies are electronic, with no zero-point energy unless they say so. The slab is Co64, with its lowest 32 atoms held, in a cell of 0.85 nm² by 22.5 Å, with a dipole correction. Its k-mesh is 2×2 shifted for structures and 3×3 shifted for energies, which are extrapolated from a Gaussian smearing of 0.2 eV. Each energy had a search for lower electronic states. rev-vdW-DF2's also tested for a magnet, and the other methods have spin only where it found one. Wavenumbers are with the slab held still, so by the reduced mass the stretch of a bond to one of its atoms is too low, by up to about half where that atom is much the lighter. Reactants and products are each at their lowest found, and apart, from runs that aren't among those timed here. Atoms count as bonded within 1.22 times the sum of their covalent radii plus 0.1 Å, and hollows of different stacking aren't told apart.", "search": "The learned potential PET-MAD began 18 scans and 40 guesses with the bonds half made, and refined the lowest, which it also tried at 24 other places. Another learned potential climbed from 32 copies of the lowest tops. DFT tried 4 of the lowest paths, and a lower one may exist. Moves between sites and conformers are taken to be faster than the step. One calculator jumped between all these structures, which is the likely cause of any warning on its trajectory's energy.", "known_errors": ["Against 15 barriers of small molecules on Ru, Rh, Ir and NiAl, derived from measurements (three are those of functionals that match molecular beams, one of them RPBE), the mean absolute error was 0.41 eV (46% of the mean size) in rev-vdW-DF2, 0.50 (55%) in r²SCAN+rVV10, 0.35 (39%) in optB88-vdW and 0.16 (18%) in RPBE. On average rev-vdW-DF2 put the 7 from the gas 0.56 eV (77%) too low, the 5 splittings on the surface 0.29 eV (31%) too low and the 3 recombinations 0.28 eV (22%) too high. In rev-vdW-DF2, 29 differences between them of over 0.2 eV (0.87 on average) were 58% off, and 86% had the right sign. So rev-vdW-DF2 missed our pass mark (0.2 eV and 25%, with differences under 50% off and 85% right in sign). RPBE met it. Trends between faces are barely tested. No measured case had a halogen, a precursor or a large ligand, or was on Mo or a silicide.", "A random 162 steps were searched again on PET-MAD alone, about three times as hard and from another seed. In rev-vdW-DF2 its top was over 0.1 eV lower (about 14% of a typical barrier) in 24, and that much higher in 11. Only 10 of the lower ones were converged saddles that lead to the products, and those were at most 0.5 eV lower.", "As a test of the program alone, VASP made r²SCAN+rVV10 single points on the same structures for 1099 steps of smaller fragments without spin. Its barriers differed from our DFT code's by a mean 0.004 eV (0.6% of their mean size), and by at most 0.03."], "outcome": "The top is a saddle that was converged on DFT's forces, with a negative curvature along its mode. DFT relaxations from its two sides gave the structures before and after it. Those could stop at 0.05 eV/Å, so either may be a shelf and no true minimum.", "top_above_the_reactants_eV": {"rev-vdW-DF2": 1.04, "r²SCAN+rVV10": 0.97, "optB88-vdW": 1.11, "RPBE": 1.02, "range": "0.14 eV, 14% of their mean size (0.14 eV without RPBE)"}, "reaction_energy_eV": {"rev-vdW-DF2": -0.21, "r²SCAN+rVV10": -0.49, "optB88-vdW": -0.15, "RPBE": -0.22, "range": "0.34 eV, 127% of their mean size (0.34 eV without RPBE)", "signs": "agree"}, "rates": {"about": "By transition-state theory, at kT/h over the highest in free energy of the top and the two sides, with no tunnelling, diffusion or count of equivalent paths. Where two fragments meet, a constant is per site, and is to be multiplied by both coverages. The adsorbate's atoms vibrate harmonically on a rigid slab, with imaginary modes and those under 50 cm⁻¹ raised to that, which understates the entropy of what is loosely bound.", "°C": [200, 300, 400], "forward": {"rev-vdW-DF2_zero_point_change_to_the_top_eV": -0.15, "rev-vdW-DF2_prefactor_over_the_top_at_300_°C_per_s": "1.1e+13", "log10_rate_constant_per_s": {"rev-vdW-DF2": [3.5, 5.3, 6.5], "r²SCAN+rVV10": [4.2, 5.8, 7.0], "optB88-vdW": [2.8, 4.6, 5.9], "RPBE": [3.7, 5.3, 6.6], "range": [1.4, 1.2, 1.1], "range_without_RPBE": [1.4, 1.2, 1.1]}}, "backward": {"rev-vdW-DF2_zero_point_change_to_the_top_eV": -0.13, "rev-vdW-DF2_prefactor_over_the_top_at_300_°C_per_s": "6.1e+12", "log10_rate_constant_per_s": {"rev-vdW-DF2": [0.8, 2.9, 4.4], "r²SCAN+rVV10": [-1.4, 1.1, 2.8], "optB88-vdW": [0.8, 2.9, 4.4], "RPBE": [0.9, 3.0, 4.4], "range": [2.3, 1.9, 1.6], "range_without_RPBE": [2.2, 1.8, 1.6]}}}, "in_rev-vdW-DF2": {"apart": {"CH2CO*": "C to 2 Co; C to 3 Co; O to 1 Co", "O*": "O to 3 Co", "CHCO*": "C to 3 Co (×2); O to 1 Co", "OH*": "O to 3 Co"}, "along_the_path": {"before": {"eV_against_the_top_on_the_structures_mesh": -0.93, "parting_C1–H3_Å": 1.1, "forming_H3–O6_Å": 2.42, "bonded": "C to 1 Co; C to 3 Co; O to 1 Co; O to 3 Co"}, "top": {"eV_against_the_top_on_the_structures_mesh": 0.0, "parting_C1–H3_Å": 1.47, "forming_H3–O6_Å": 1.25, "bonded": "C to 2 Co; H to 1 Co; C to 3 Co; O to 1 Co; O to 3 Co"}, "after": {"eV_against_the_top_on_the_structures_mesh": -1.11, "parting_C1–H3_Å": 3.98, "forming_H3–O6_Å": 0.97, "bonded": "C to 3 Co (×2); O to 1 Co; O to 3 Co"}}, "at_the_top": {"bonds_to_the_slab_Å": {"C1–Co(s)": [2.08, 2.08], "H3–Co(s)": [1.82], "C4–Co(s)": [1.96, 2.07, 2.26], "O5–Co(s)": [2.08], "O6–Co(s)": [1.9, 1.93, 2.07]}, "own_bonds_Å": {"C1–H2": 1.1, "C1–C4": 1.42, "C4–O5": 1.27, "H3–O6": 1.25}, "bader_charge_e": -1.5, "bader_charges_e": {"C1": -0.41, "H2": 0.08, "H3": 0.41, "C4": 0.46, "O5": -1.03, "O6": -1.0}, "work_function_eV": {"clean": 5.21, "with_it": 5.29}, "d_band_centre_of_the_bonded_atoms_when_clean_eV": -1.39, "moment_of_the_cell_μB": {"clean": 106.89, "with_it": 105.79}, "largest_move_of_a_slab_atom_Å": 0.13, "wavenumbers_cm-1": "1510i 125 144 229 234 317 337 372 415 483 586 702 942 975 1087 1369 1441 2977", "structure_Å": "C1 0.00 0.00 1.70; H2 0.50 0.46 2.57; H3 0.40 -1.41 1.75; C4 -1.39 0.18 1.51; O5 -2.38 0.74 2.10; O6 0.74 -2.55 1.36; Co(s) -0.36 1.16 0.01; Co(s) 0.85 -0.94 0.05; Co(s) -2.90 1.14 0.13; Co(s) -1.72 -1.02 0.00; Co(s) -0.48 -3.18 0.05; Co(s) 2.08 -3.15 0.10"}}, "run_times": ["a search for a fragment's poses with the learned potential PET-MAD (69 atoms): 404 s on 16 vCPUs (AMD EPYC).", "a search for a step's saddles with the learned potential PET-MAD (70 atoms): 1,451 s on 16 vCPUs (AMD EPYC).", "rev-vdW-DF2 search for a saddle and its ends in our DFT code, with the learned potential PET-MAD choosing the steps, 2 runs (70 atoms): 963 to 3,115 s each on 16 vCPUs (AMD EPYC, Intel Xeon).", "rev-vdW-DF2 relaxation of a slab in our DFT code (64 atoms): 82 s on 16 vCPUs (Intel Xeon).", "rev-vdW-DF2 single point on a slab in our DFT code, with a search for lower electronic states, 3 runs (64 to 70 atoms): 138 to 294 s each on 16 vCPUs (Intel Xeon).", "r²SCAN+rVV10 single point on a slab in our DFT code, with a search for lower electronic states, 2 runs (64 to 70 atoms): 241 to 503 s each on 16 vCPUs (AMD EPYC, Intel Xeon).", "optB88-vdW single point on a slab in our DFT code, with a search for lower electronic states, 2 runs (64 to 70 atoms): 277 to 288 s each on 16 vCPUs (AMD EPYC, Intel Xeon).", "RPBE single point on a slab in our DFT code, with a search for lower electronic states, 2 runs (64 to 70 atoms): 124 to 272 s each on 16 vCPUs (AMD EPYC, Intel Xeon).", "searches for saddles and their ends with a learned potential, and not DFT (70 atoms): 12 s on one shared H100.", "rev-vdW-DF2 force constants of an adsorbate by finite differences in our DFT code (70 atoms): 694 s on 16 vCPUs (AMD EPYC)."]}